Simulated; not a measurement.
{"formula": "HfGeSe4", "space_group": "Cmc2_1", "property": "relaxed structure and formation energy", "method": {"name": "r²SCAN+rVV10", "program": "dft", "known_error": "On layered crystals in our tests, it missed measured formation enthalpies by 0.08 eV per atom and volumes by 1.9% on average. Its competing phases and elements may have used any of our builds. Put on one zero, their energies agreed within 0.13 meV per atom in nine of ten, but about one magnetic run in fifty ended in another state."}, "notes": ["A learned potential took the relaxation's first steps, and DFT finished it. No distortion of lower symmetry was looked for, except any that an order of spins or orbitals brings, so the crystal may be unstable against one.", "The values with spin–orbit coupling rest on a further run, with no atom moved. All the others leave it out.", "The hull is built from a list of measured and predicted phases of these elements, in the same method. Most of those were relaxed by a learned potential and then loosely by DFT, which in a few left the potential's cell as it was.", "In our tests the cohesive energies of 22 transition metals missed by 0.4 eV per atom on average, and a compound carries its elements' errors in proportion.", "A label such as Se1 counts that element's sites, in the structure's order.", "The formation energy is relative to hcp Hf, diamond Ge and trigonal Se.", "Our list of phases has no other structure of this formula, so none was compared."], "caution": "Some of these results are doubtful; see the notes after them.", "structure": {"cell": {"a": 3.718, "b": 15.115, "c": 10.38}, "sites": [["Hf", "4a", 0, 0.1521, 0], ["Ge", "4a", 0, 0.2776, 0.2006], ["Se", "4a", 0, 0.1173, 0.7328], ["Se", "4a", 0, 0.2261, 0.4256], ["Se", "4a", 0, 0.4032, 0.6777], ["Se", "4a", 0, 0.4791, 0.4787]], "relaxed_in": "r²SCAN+rVV10", "before_relaxation": {"source": "a calculated one from the Alexandria database", "space_group": "Cmc2_1", "cell": {"a": 3.742, "b": 16.543, "c": 10.511}, "sites": [["Hf", "4a", 0, 0.1584, 0], ["Ge", "4a", 0, 0.2749, 0.2021], ["Se", "4a", 0, 0.1266, 0.734], ["Se", "4a", 0, 0.2296, 0.4294], ["Se", "4a", 0, 0.3933, 0.6762], ["Se", "4a", 0, 0.4617, 0.4765]]}}, "values": {"formation_energy_eV_per_atom": -0.877, "energy_above_hull_meV_per_atom": 47, "cohesive_energy_eV_per_atom": 4.47, "band_gap_eV": 0.8, "gap_is_direct": true, "least_direct_gap_eV": 0.8, "density_g_per_cm3": 6.46, "volume_Å3_per_atom": 24.3, "magnetic_order": "none", "formation_energy_with_spin_orbit_eV_per_atom": -0.873, "band_gap_with_spin_orbit_eV": 0.78, "least_direct_gap_with_spin_orbit_eV": 0.78, "dimensions_of_bonding": 2, "is_polar": true, "nearest_neighbours_Å": {"Se–Se": 2.36, "Ge–Se": 2.46, "Hf–Se": 2.73}, "neighbours": {"Hf": "7 Se (4 at 2.73, 2 at 2.75 and 1 at 2.82 Å) and 1 Ge at 2.82 Å", "Ge": "3 Se (1 at 2.46 and 2 at 2.47 Å) and 1 Hf at 2.82 Å [GeSe₃, with angles of 94 and 98°]", "Se1": "2 Ge at 2.47 Å (98° apart) and 1 Hf at 2.82 Å", "Se2": "1 Ge at 2.46 Å and 2 Hf at 2.73 Å", "Se3": "1 Se at 2.36 Å and 2 Hf at 2.75 Å", "Se4": "1 Se at 2.36 Å and 2 Hf at 2.73 Å"}, "shortest_distances_of_other_pairs_Å": {"Hf–Hf": 3.72, "Ge–Ge": 3.72}, "lowest_mixture_of_other_formulas": [{"formula": "GeSe2", "space_group": "I-42d", "share_of_atoms": 0.5, "formation_energy_eV_per_atom": -0.301, "structure_is_from": "the Materials Project"}, {"formula": "HfSe2", "space_group": "P-3m1", "share_of_atoms": 0.5, "formation_energy_eV_per_atom": -1.545, "structure_is_from": "the Materials Project"}], "energy_above_that_mixture_meV_per_atom": 47}, "notes_on_the_results": {"notes": ["Through its 7 Se, Hf shares faces with 2 Hf, and edges with 2 Ge. Through its 3 Se, Ge shares edges with 2 Hf, and corners with 2 Ge (Ge–Se–Ge 98°).", "The strongest bonds, judged by their lengths, form layers, and the shortest contact between those is Se–Se at 3.60 Å.", "No moments survive from a start with parallel spins.", "The band gap is direct, at the zone-boundary point k = (0, 1, 0). Here k is in the reciprocal axes of the conventional cell.", "At its size, the gap in r²SCAN+rVV10 is typically 20 to 40% too narrow, by our tests, and can be under half the real one."]}, "run_times": {"relaxation_and_ground_state": ["The learned potential PET-MAD, first guess at the structure, which DFT may not use (12 atoms): 16 s on 4 vCPUs (AMD EPYC).", "r²SCAN+rVV10 single point, 3 runs (12 atoms): from 22 s (81 k-points) to 38 s (160 k-points) on 4 vCPUs (AMD EPYC), summing to 93 s.", "r²SCAN+rVV10 relaxation, 2 runs (12 atoms): 11 s (144 k-points, 2 steps) and 21 s (81 k-points, 8 steps) on 16 vCPUs (AMD EPYC).", "r²SCAN+rVV10 single point with band energies (12 atoms, 80 k-points, bands at 99 k-points): 22 s on 16 vCPUs (AMD EPYC).", "r²SCAN+rVV10 single point with band energies (12 atoms, 80 k-points, bands at 8 k-points): 24 s on 4 vCPUs (AMD EPYC).", "r²SCAN+rVV10+SOC single point with band energies (12 atoms, 81 k-points, bands at 10 k-points): 27 s on 16 vCPUs (AMD EPYC).", "Together these used 30 vCPU-minutes."]}}